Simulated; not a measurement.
{"fragment": "Al(CH3)I", "formula": "AlCH3I", "face": "D0₂₃-ZrAl₃(110)", "about": "Part of a network of reactions for the thermal atomic layer deposition of ZrAl3 on itself. The slab was cut from the crystal at rev-vdW-DF2's lattice (a = 4.007, c = 17.296 Å), and is 8.6 Å thick, with its lowest 57% of atoms held and Al outermost. In rev-vdW-DF2 it had the lowest surface energy of 26 endings of 5 low-index faces that aren't polar, each in its smallest cell, at chemical potentials midway between those of the film's equilibria with its two neighbouring solids. In rev-vdW-DF2's tests of this slab with Cl, CO and an adatom, a finer k-mesh than the energies' moved an energy of adsorption by up to 0.03 eV (1.9%), a wider cell (where the site was the same) by 0.01 eV (0.7%), and more held layers by 0.05 eV (3.6%), where the percentages are of those energies' mean size. The film is taken to be this form of the crystal, though it may grow in another, or be amorphous.", "method": "Plane-wave PAW DFT. rev-vdW-DF2 made the structures and vibrations, from starts that learned potentials proposed, and r²SCAN+rVV10, optB88-vdW and RPBE are single points on those structures. optB88-vdW is close kin to rev-vdW-DF2, so their agreement shows little, and RPBE has no dispersion, so it binds large fragments too weakly. A star marks what is adsorbed. Each fragment is alone in its cell on a clean face, where a film that grows is crowded and rough. Energies are electronic, with no zero-point energy unless they say so. The slab is Al66Zr18, with its lowest 48 atoms held, in a cell of 1.47 nm² by 25 Å, with a dipole correction. Its k-mesh is 2×2 shifted for structures and 3×3 shifted for energies, which are extrapolated from a Gaussian smearing of 0.2 eV. Each energy had a search for lower electronic states. rev-vdW-DF2's also tested for a magnet, and the other methods have spin only where it found one. Free molecules and solids were relaxed in rev-vdW-DF2 too, in cells and meshes of their own, and each method has one cutoff for them and the slab. Atoms count as bonded within 1.22 times the sum of their covalent radii plus 0.1 Å, and hollows of different stacking aren't told apart. Wavenumbers are with the slab held still, so by the reduced mass the stretch of a bond to one of its atoms is too low, by up to about half where that atom is much the lighter.", "search": "The learned potential PET-MAD relaxed 112 starts, which were made by docking it at random sites. It then tried 64 changes to the lowest. Another learned potential relaxed 144 more starts. DFT relaxed 3 of the proposed structures.", "known_errors": ["Against 9 binding energies of H, O and small molecules on Ru, Rh and Ir, derived from measurements, the mean absolute error was 0.33 eV (29% of the mean size) in rev-vdW-DF2, 0.49 (43%) in r²SCAN+rVV10, 0.33 (29%) in optB88-vdW and 0.29 (25%) in RPBE. In rev-vdW-DF2, all of them were too strong. RPBE's error is mostly that of NH₃ and two alkanes, which it binds too weakly or not at all. In rev-vdW-DF2, 7 differences between them of over 0.2 eV (0.61 on average) were 25% off, and 100% had the right sign. So rev-vdW-DF2 missed our pass mark (0.2 eV and 25%, with differences under 50% off and 85% right in sign). Trends between faces are barely tested. No measured case had a halogen, a precursor or a large ligand, or was on Mo or a compound.", "In all 26 whole reactions that were checked against tabulated enthalpies (of metal halides, carbonyls and RuO₄), all four methods put the way from the gaseous precursor to the film too far uphill, by a mean 1.6 to 1.9 eV a molecule (47% to 57% of the mean size). Their spread doesn't show this error, and how it's shared among the steps is unknown.", "A random 75 early fragments were searched again, about three times as hard and from another seed. In rev-vdW-DF2 that found a state over 0.1 eV lower (3% of a mean formation energy) in 6 of them, by at most 0.8 eV. The larger ones among them had had about 50 to 65 starts on PET-MAD, where later ones have 112."], "first_starts_that_became_something_else_on_PET-MAD": {"Al(CH3)* + I*": 37, "AlI* + CH3*": 2}, "formation_energy_eV": {"reaction": "Al(solid) + CH4(g) + HI(g) → Al(CH3)I* + H2(g)", "rev-vdW-DF2": -1.63, "r²SCAN+rVV10": -1.65, "optB88-vdW": -1.76, "RPBE": -1.03, "range": "0.73 eV, 48% of their mean size (0.13 eV without RPBE)", "signs": "agree"}, "in_rev-vdW-DF2": {"bonded": "Al to 4 Al and 1 Zr; I to 1 Al", "bonds_to_the_slab_Å": {"Al1–Zr(s)": [2.81], "Al1–Al(s)": [2.85, 2.97, 3.07, 3.15], "I6–Al(s)": [2.78]}, "own_bonds_Å": {"Al1–C2": 1.98, "C2–H3": 1.1, "C2–H4": 1.1, "C2–H5": 1.1, "Al1–I6": 2.8}, "bader_charge_e": -0.5, "bader_charges_e": {"Al1": 0.95, "C2": -0.72, "H3": 0.01, "H4": 0.0, "H5": -0.01, "I6": -0.73}, "work_function_eV": {"clean": 4.21, "with_it": 4.37}, "d_band_centre_of_the_bonded_atoms_when_clean_eV": 1.24, "largest_move_of_a_slab_atom_Å": 0.15, "structure_Å": "Al1 0.00 0.00 1.30; C2 1.03 0.57 2.89; H3 0.47 1.31 3.47; H4 1.22 -0.29 3.56; H5 2.01 1.00 2.62; I6 -2.48 -0.27 2.57; Zr(s) -0.02 -0.37 -1.48; Al(s) 2.51 -0.86 -0.03; Al(s) 0.46 -2.84 0.04; Al(s) -2.68 0.14 -0.18; Al(s) -0.61 2.27 -0.32"}, "doubts": ["Some of these results are doubtful; see the notes after them."], "notes_on_the_results": {"doubts": ["In DFT 1 of its 3 starts didn't stay whole, and the lowest of those became Al(CH3)* + I*, so this minimum may be a high and short-lived one, whose energy is no guide to how strongly the face binds it."]}, "run_times": ["a search for a fragment's poses with the learned potential PET-MAD (90 atoms): 509 s on 16 vCPUs (AMD EPYC).", "relaxations with a learned potential, and not DFT (90 atoms): 26 s on one shared H100.", "rev-vdW-DF2 relaxation of a slab, 4 runs (84 to 90 atoms): 34 to 161 s each on 16 vCPUs (AMD EPYC, Intel Xeon).", "rev-vdW-DF2 single point on a slab, with a search for lower electronic states, 3 runs (84 to 90 atoms): 63 to 473 s each on 16 vCPUs (AMD EPYC, Intel Xeon).", "r²SCAN+rVV10 single point on a slab, with a search for lower electronic states, 2 runs (84 to 90 atoms): 99 to 127 s each on 16 vCPUs (AMD EPYC).", "optB88-vdW single point on a slab, with a search for lower electronic states, 2 runs (84 to 90 atoms): 45 to 56 s each on 16 vCPUs (AMD EPYC).", "RPBE single point on a slab, with a search for lower electronic states, 2 runs (84 to 90 atoms): 31 to 80 s each on 16 vCPUs (AMD EPYC, Intel Xeon).", "rev-vdW-DF2 force constants of an adsorbate by finite differences in the DFT code (90 atoms): 393 s on 16 vCPUs (AMD EPYC)."]}